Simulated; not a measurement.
{"material": "amorphous SiO₂/largely crystalline HfO₂ with an oxide layer of Ho, at 10.9×10¹⁴ cations/cm²", "family": "thinner and thicker dipole layers between amorphous silica and largely crystalline hafnia", "design": {"dopant": "Ho", "codopant": null, "share": 50, "cations": 12}, "added_cations_1e14_per_cm2": {"Ho": 10.88}, "method": "Learned potentials made this structure. NEP89 quenched the two films, and PET-MAD relaxed them, and then, with every mass set to 25 u, melted the middle of the stack at 5000 K, held it at 3200 K for 4.5 ps, cooled it to 1400 K in 9 ps and then to 100 K, and relaxed it. r²SCAN in our DFT code at 500 eV (PAW, Γ point, dipole correction) then relaxed it for up to 12 steps, towards 0.12 eV/Å. Atoms tagged 0 stayed where the potentials put them, and those tagged 2 moved as one body. The undoped stacks' and crystalline oxides' values were calculated beforehand in our DFT code, with the same PAW files. A threshold shift is the vacuum step of a blank, which is the same stack with a layer of HfO₂, less this stack's. The learned potential is poor for open 4f shells, so it melted Y in place of Ho, and only the DFT relaxation tells the two apart. There Ho is trivalent, with its 4f electrons held in the core, so their levels are left out of the gap. The blank's layer has as many cations as this one. What HSE06 adds to the blank is taken from a blank with eight. No cell was tested for whether bonds still join the silica to the hafnia.", "check_against_measurements": "At this dose the method failed its check. With La, Al and Y, mean shifts from the blank were 0.37 V off, where predicting no shift gives 0.29, though the three came out in the measured order. From the stack with no layer, which wasn't the check's zero, they were 0.20 V off. The measured values were interpolated or scaled from other doses, and the other elements and quantities are unchecked at this one. No measured shift was compared for Ho.", "limits": "There is no silicon channel, gate metal or fixed charge, and the layer was put at the interface by hand. The potentials have no explicit long-range electrostatics. PET-MAD's energies favour large dipoles more than r²SCAN's do, so it probably exaggerates differences between layers. The slab's free faces can set its gap. The melt's height is fixed by an assumed volume for each oxide, which the added thickness mostly repeats.", "note": "This is one small glass. Its step scatters from glass to glass by 0.6 to 1.2 V, depending on the layer, so only the mean of many is a prediction. A state's shares are as our DFT code divides it among the atoms, and another division would give other shares.", "caution": "Some of these results are doubtful; see the notes after them.", "zero_of_the_shifts": "The blank only adds HfO₂ to HfO₂, which should shift nothing, yet its vacuum step lies 0.41 ± 0.05 V from that of the stack with no layer, for an unknown cause. So the zero of these shifts is unsure by about that much, and those from the blank were mostly more negative than the measured ones.", "threshold_shift_of_all_cells_V": {"mean": -0.715, "standard_error": 0.075, "cells": 128, "mean_from_the_stack_with_no_layer": -0.305}, "r2SCAN": {"vacuum_step_hafnia_less_silica_eV": -1.695, "slab_gap_eV": 4.216, "highest_filled_state_shares": {"O": 0.94, "Si": 0.01, "Hf": 0.01, "Ho": 0.03}, "lowest_empty_state_shares": {"O": 0.39, "Si": 0.0, "Hf": 0.6, "Ho": 0.0}, "threshold_shift_V": -0.175, "largest_force_left_eV_per_angstrom": 0.388, "dopants": {"Ho": {"effective_coordination_number": 5.55, "oxygen_bond_angstrom": 2.264, "share_of_its_oxygens_on_Si": 0.4, "share_of_its_oxygens_on_Hf": 0.63}}, "Si_O_Si_bridges": 40, "oxygens_on_one_Si": 16, "O_O_bonds": 0}, "structure_from_the_learned_potentials": {"cell_angstrom": [10.5, 10.5, 30.0], "elements": "O Si Si O Si Si O O O O O O O O Si Si O Si O O Si O Si O O O O O O O O O Si Si Si Si O Si O O O O O O O O O Si Si Si O O Si O Si Si Si O O Si O Si O O O O O O O O Si O O O O Hf O Hf Hf O O Hf O O Hf O O O O O O O O O Hf O O O O Hf Hf O Hf Hf Hf O O Hf O Hf O O Hf Hf Hf O Hf O Hf Hf O Hf O O O O O O O O O O O O Hf O O Hf O O Hf Hf O O O O Ho O O Ho Ho O Ho O Ho Ho Ho O Ho Ho O Ho O O O O O O O O Ho O O Ho", "tags": "001111010100100111101010100001111000001110011111100001000101111000001001212112212111211222221112121212211222212222211212111111122121111222211212111111111111111111111111111111", "positions_angstrom": [[3.792, 8.636, 7.715], [7.759, 6.128, 5.982], [9.89, 1.212, 9.579], [5.565, 9.739, 12.298], [0.148, 8.664, 9.022], [2.007, 0.137, 13.474], [2.529, 9.743, 5.786], [4.033, 5.062, 9.89], [0.84, 8.974, 7.589], [9.595, 7.391, 9.003], [9.82, 1.981, 8.117], [0.315, 0.647, 6.097], [1.024, 8.254, 10.32], [5.934, 2.507, 5.691], [5.158, 8.145, 8.456], [6.024, 0.274, 13.495], [7.847, 3.523, 11.926], [3.193, 1.09, 9.179], [2.274, 1.48, 12.589], [5.305, 6.587, 8.074], [8.158, 4.824, 16.047], [7.894, 6.068, 7.593], [4.648, 5.338, 11.392], [7.062, 10.428, 5.646], [6.47, 3.025, 9.762], [6.581, 5.103, 5.534], [7.075, 1.338, 7.844], [5.059, 8.904, 5.408], [7.426, 7.683, 5.573], [5.286, 8.445, 10.052], [5.121, 1.487, 13.959], [6.349, 0.345, 10.141], [7.251, 4.205, 10.542], [0.003, 4.905, 6.121], [1.467, 10.311, 6.871], [2.9, 5.617, 5.915], [6.392, 8.9, 7.714], [5.436, 4.038, 5.999], [4.422, 4.259, 12.59], [3.792, 6.639, 11.929], [8.661, 1.466, 10.634], [0.161, 3.307, 5.968], [8.515, 2.015, 5.795], [6.261, 5.407, 11.021], [0.798, 8.818, 16.867], [0.63, 1.772, 10.475], [2.957, 2.405, 10.155], [8.43, 1.943, 12.17], [6.097, 1.561, 9.087], [7.073, 1.446, 6.225], [10.377, 5.223, 7.72], [4.625, 1.343, 8.423], [3.629, 8.592, 6.079], [8.572, 4.931, 9.808], [6.535, 8.962, 6.075], [9.963, 1.967, 6.497], [4.356, 5.309, 8.339], [1.441, 3.899, 11.983], [9.2, 5.596, 5.4], [1.818, 2.438, 11.336], [3.188, 10.286, 10.11], [6.374, 9.441, 10.898], [9.902, 10.076, 9.416], [1.372, 5.433, 5.447], [4.016, 4.548, 5.328], [2.956, 5.472, 7.54], [5.168, 4.098, 7.614], [2.117, 0.875, 7.944], [9.712, 2.297, 13.06], [3.246, 7.139, 5.507], [9.157, 5.873, 8.573], [7.462, 0.887, 12.961], [4.258, 7.267, 24.672], [2.807, 6.58, 19.24], [0.76, 10.081, 24.627], [5.935, 10.35, 20.556], [4.239, 8.88, 20.874], [0.76, 3.461, 23.137], [4.26, 8.713, 23.15], [9.609, 8.466, 18.931], [6.012, 4.876, 22.656], [2.292, 4.968, 20.387], [7.756, 9.279, 20.887], [6.018, 9.729, 14.837], [4.259, 3.46, 23.139], [10.442, 6.673, 12.879], [3.33, 9.601, 13.455], [6.012, 10.126, 22.666], [0.759, 4.827, 24.612], [7.757, 10.081, 24.627], [7.762, 4.828, 24.612], [2.51, 4.875, 22.656], [9.604, 0.713, 18.801], [4.15, 8.895, 16.823], [2.464, 10.345, 20.59], [7.757, 2.023, 24.668], [7.974, 6.052, 20.22], [7.757, 7.268, 24.671], [1.711, 0.403, 15.011], [6.009, 6.123, 24.242], [0.941, 7.531, 18.594], [4.258, 2.021, 24.67], [0.76, 8.715, 23.152], [1.136, 4.08, 16.56], [0.658, 2.215, 19.218], [2.51, 2.346, 22.855], [9.51, 7.6, 22.861], [7.76, 8.714, 23.151], [9.508, 10.127, 22.671], [6.184, 4.934, 20.442], [6.009, 7.6, 22.859], [2.509, 10.127, 22.668], [9.509, 6.122, 24.242], [9.508, 0.88, 24.251], [2.509, 6.123, 24.242], [0.828, 8.861, 20.998], [9.465, 4.79, 20.582], [0.76, 2.023, 24.667], [9.694, 9.94, 20.434], [6.009, 0.876, 24.249], [2.4, 9.112, 18.903], [4.186, 8.021, 18.993], [2.157, 3.811, 18.767], [2.484, 1.162, 19.002], [0.808, 3.627, 21.019], [6.876, 3.803, 16.114], [9.57, 3.483, 19.104], [9.508, 2.348, 22.857], [4.264, 10.079, 24.624], [5.829, 9.287, 18.785], [4.26, 4.827, 24.613], [4.204, 4.074, 20.827], [0.472, 6.072, 20.078], [4.243, 0.957, 20.806], [4.042, 8.28, 14.853], [9.51, 4.875, 22.655], [6.008, 2.348, 22.856], [7.758, 3.462, 23.138], [2.51, 7.601, 22.86], [6.447, 1.261, 19.294], [6.023, 10.33, 16.912], [2.509, 0.878, 24.25], [0.696, 0.882, 20.794], [0.76, 7.267, 24.671], [6.075, 3.848, 18.827], [0.827, 6.075, 17.192], [2.348, 0.14, 17.015], [0.904, 2.113, 17.156], [7.501, 8.832, 16.907], [2.672, 5.121, 13.556], [9.371, 9.96, 16.652], [7.717, 3.667, 21.081], [0.37, 7.119, 15.125], [5.373, 6.953, 14.625], [7.832, 2.608, 18.052], [7.389, 7.528, 15.095], [9.828, 8.499, 11.997], [0.714, 4.803, 14.719], [4.958, 3.023, 15.345], [4.378, 2.428, 19.144], [2.487, 7.112, 14.653], [9.868, 4.499, 13.012], [4.599, 1.375, 16.99], [3.017, 3.983, 15.624], [7.849, 6.185, 16.951], [7.615, 0.941, 16.642], [7.765, 8.747, 11.26], [9.406, 3.934, 16.563], [9.266, 8.647, 14.764], [5.563, 6.647, 19.44], [2.929, 8.677, 11.369], [8.43, 5.522, 14.583], [1.005, 9.677, 12.628], [7.549, 7.57, 18.741]]}, "structure_after_r2SCAN": {"cell_angstrom": [10.5, 10.5, 30.0], "elements": "O Si Si O Si Si O O O O O O O O Si Si O Si O O Si O Si O O O O O O O O O Si Si Si Si O Si O O O O O O O O O Si Si Si O O Si O Si Si Si O O Si O Si O O O O O O O O Si O O O O Hf O Hf Hf O O Hf O O Hf O O O O O O O O O Hf O O O O Hf Hf O Hf Hf Hf O O Hf O Hf O O Hf Hf Hf O Hf O Hf Hf O Hf O O O O O O O O O O O O Hf O O Hf O O Hf Hf O O O O Ho O O Ho Ho O Ho O Ho Ho Ho O Ho Ho O Ho O O O O O O O O Ho O O Ho", "tags": "001111010100100111101010100001111000001110011111100001000101111000001001212112212111211222221112121212211222212222211212111111122121111222211212111111111111111111111111111111", "positions_angstrom": [[3.792, 8.636, 7.715], [7.759, 6.128, 5.982], [9.884, 1.195, 9.556], [5.42, 9.75, 12.172], [0.157, 8.643, 8.996], [1.794, 0.32, 13.228], [2.529, 9.743, 5.786], [4.037, 5.088, 9.89], [0.84, 8.974, 7.589], [9.576, 7.391, 9.028], [9.82, 1.981, 8.117], [0.315, 0.647, 6.097], [1.123, 8.225, 10.181], [5.934, 2.507, 5.691], [5.158, 8.145, 8.456], [5.94, 0.412, 13.224], [7.772, 3.549, 11.887], [3.188, 1.137, 9.158], [2.179, 1.736, 12.537], [5.305, 6.587, 8.074], [8.011, 5.16, 15.385], [7.894, 6.068, 7.593], [4.681, 5.482, 11.346], [7.062, 10.428, 5.646], [6.434, 3.035, 9.738], [6.581, 5.103, 5.534], [7.075, 1.338, 7.844], [5.059, 8.904, 5.408], [7.426, 7.683, 5.573], [5.268, 8.429, 10.031], [5.061, 1.689, 13.421], [6.378, 0.342, 10.099], [7.218, 4.227, 10.503], [0.003, 4.905, 6.121], [1.467, 10.311, 6.871], [2.9, 5.617, 5.915], [6.392, 8.9, 7.714], [5.436, 4.038, 5.999], [4.39, 4.447, 12.573], [3.828, 6.796, 11.817], [8.658, 1.54, 10.555], [0.161, 3.307, 5.968], [8.515, 2.015, 5.795], [6.284, 5.469, 10.968], [0.678, 8.964, 16.417], [0.628, 1.725, 10.394], [2.936, 2.497, 10.041], [8.428, 2.005, 12.11], [6.094, 1.556, 9.082], [7.073, 1.446, 6.225], [10.377, 5.223, 7.72], [4.625, 1.343, 8.423], [3.629, 8.592, 6.079], [8.589, 4.927, 9.822], [6.535, 8.962, 6.075], [9.963, 1.967, 6.497], [4.356, 5.309, 8.339], [1.331, 4.052, 11.664], [9.2, 5.596, 5.4], [1.768, 2.562, 11.188], [3.228, 10.388, 10.124], [6.336, 9.414, 10.854], [9.877, 10.042, 9.442], [1.372, 5.433, 5.447], [4.016, 4.548, 5.328], [2.956, 5.472, 7.54], [5.168, 4.098, 7.614], [2.117, 0.875, 7.944], [9.691, 2.405, 12.969], [3.246, 7.139, 5.507], [9.157, 5.873, 8.573], [7.456, 0.888, 12.792], [4.284, 7.396, 23.98], [2.835, 6.713, 18.684], [0.786, 10.21, 23.936], [5.94, 10.495, 19.868], [4.297, 9.059, 20.228], [0.786, 3.591, 22.446], [4.286, 8.842, 22.458], [9.602, 8.452, 18.558], [6.038, 5.006, 21.964], [2.318, 5.069, 19.744], [7.748, 9.461, 20.24], [5.953, 9.931, 14.559], [4.285, 3.59, 22.448], [10.722, 6.756, 12.537], [3.161, 9.898, 13.457], [6.038, 10.256, 21.974], [0.785, 4.956, 23.92], [7.783, 10.21, 23.935], [7.788, 4.957, 23.921], [2.536, 5.004, 21.965], [9.611, 0.831, 18.213], [4.078, 8.902, 16.366], [2.498, 10.503, 19.921], [7.783, 2.152, 23.976], [7.985, 6.151, 19.485], [7.783, 7.397, 23.979], [1.092, 0.452, 14.674], [6.034, 6.252, 23.55], [0.947, 7.72, 18.141], [4.283, 2.15, 23.979], [0.786, 8.844, 22.461], [1.058, 4.233, 16.123], [0.615, 2.297, 18.609], [2.536, 2.476, 22.163], [9.536, 7.729, 22.169], [7.785, 8.843, 22.459], [9.534, 10.256, 21.979], [6.196, 5.046, 19.745], [6.034, 7.729, 22.168], [2.535, 10.257, 21.976], [9.535, 6.251, 23.551], [9.534, 1.009, 23.56], [2.535, 6.252, 23.55], [0.909, 8.984, 20.319], [9.485, 4.948, 19.893], [0.785, 2.152, 23.975], [9.702, 10.062, 19.793], [6.035, 1.005, 23.557], [2.447, 9.269, 18.282], [4.216, 8.114, 18.358], [2.184, 3.928, 18.112], [2.442, 1.296, 18.3], [0.817, 3.712, 20.344], [6.735, 4.146, 15.422], [9.642, 3.687, 18.38], [9.534, 2.477, 22.165], [4.289, 10.208, 23.932], [5.894, 9.354, 18.177], [4.286, 4.956, 23.921], [4.23, 4.173, 20.156], [0.541, 6.196, 19.589], [4.282, 1.142, 20.055], [4.11, 8.35, 14.463], [9.536, 5.004, 21.963], [6.033, 2.477, 22.164], [7.784, 3.591, 22.446], [2.536, 7.73, 22.168], [6.432, 1.321, 18.409], [6.245, 10.673, 16.534], [2.535, 1.007, 23.558], [0.738, 0.993, 20.19], [0.785, 7.396, 23.98], [6.054, 3.962, 18.139], [0.762, 6.226, 16.776], [2.452, 0.197, 16.417], [0.745, 2.262, 16.548], [7.75, 9.208, 16.352], [2.439, 5.371, 13.184], [9.617, 10.475, 15.779], [7.75, 3.768, 20.379], [0.358, 7.286, 14.811], [5.507, 7.097, 14.286], [7.854, 2.952, 17.321], [7.444, 7.944, 14.551], [9.833, 8.554, 11.835], [0.598, 4.992, 14.335], [4.859, 3.406, 14.572], [4.334, 2.573, 18.378], [2.472, 7.268, 14.339], [9.819, 4.669, 12.648], [4.513, 1.439, 16.361], [2.892, 4.17, 15.143], [7.771, 6.518, 16.299], [7.738, 1.297, 15.959], [7.69, 8.719, 11.302], [9.212, 4.242, 15.961], [9.409, 8.88, 14.096], [5.597, 6.757, 18.79], [2.858, 8.788, 11.311], [8.403, 5.886, 13.965], [1.003, 9.865, 12.199], [7.585, 7.784, 18.097]]}, "notes_on_the_results": {"known_limit": "Where our DFT code holds a lanthanide's 4f shell in the core, it uses pslibrary's PAW files with an added f projector. That projector was set by agreement with VASP, so a repeat in VASP isn't wholly independent. "}, "run_times": ["melt and quench of 2 cells with the learned potential PET-MAD, 64 runs (174 atoms): 2,765 to 5,926 s each on 4 vCPUs (AMD EPYC, Intel Xeon).", "r²SCAN relaxation in our DFT code, 128 runs (174 atoms): 174 to 1,104 s each on 16 vCPUs (AMD EPYC, Intel Xeon).", "HSE06 single point in our DFT code, 4 runs (174 atoms): 585 to 1,023 s each on 16 vCPUs (AMD EPYC, Intel Xeon)."]}